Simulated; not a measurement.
{"formula": "Sr3Fe2PdO9", "space_group": "P-3m1", "property": "magnetic ordering temperature, exchange couplings and magnons", "method": {"name": "r²SCAN linear response, with a classical Monte Carlo", "program": "The DFT code and UppASD 6.0.2"}, "notes": ["The spins are turned slightly, with all the electrons free to relax, and the energy is mapped on E = −Σ J e·e over pairs of unit vectors, so a positive J favours parallel spins.", "The response leaves out the U with which the crystal was relaxed.", "The Curie–Weiss temperature is much rougher than an ordering temperature, and can have the wrong sign where couplings compete.", "A coupling's neighbours are the number of such pairs that an atom of its first site has, on average.", "An element's sites are numbered as they come in the structure.", "The remaining notes are on the crystal's structure and ground state.", "r²SCAN+U can choose the wrong magnetic order, or give one to a crystal that really has none."], "caution": "Some of these results are doubtful; see the notes after them.", "values": {"curie_temperature_K": 354, "mean_field_temperature_K": 782, "curie_weiss_temperature_K": 782, "model_keeps_the_order": true, "magnon_bandwidth_meV": 225, "mean_spins_with_what_they_induce_μB": {"Fe": 4.05}, "chief_couplings": [{"pair": "Fe–Fe", "distance_Å": 3.86, "neighbours": 3, "J_meV": 69.9}, {"pair": "Fe–Fe", "distance_Å": 5.49, "neighbours": 6, "J_meV": -1.8}, {"pair": "Fe–Fe", "distance_Å": 7.79, "neighbours": 3, "J_meV": 10.4}]}, "structure": {"cell": {"a": 5.488, "c": 6.728}, "sites": [["Sr", "1a", 0, 0, 0], ["Sr", "2d", "1/3", "2/3", 0.3368], ["Fe", "2d", "1/3", "2/3", 0.8368], ["Pd", "1b", 0, 0, 0.5], ["O", "3e", 0.5, 0, 0], ["O", "6i", 0.1694, 0.8306, 0.6717]], "relaxed_in": "r²SCAN+U (U = 2.5 eV on Fe)", "starting_structure": "a calculated one from the Alexandria database"}, "ground_state": {"method": "r²SCAN+U", "program": "dft", "energy_above_hull_meV_per_atom": 35, "magnetic_order": "ferromagnetic"}, "notes_on_the_results": {"notes": ["An oxide or a halide without a gap is often a false metal, whose couplings can be far from the real crystal's.", "In this calculation it is a metal. The moments on Pd (0.36 μB), O1 (0.12 μB) and O2 (0.12 μB) count as induced, and not as spins. Induced moments are by Hirshfeld's partitioning.", "All of one atom's couplings add up to: Fe +202 meV. The model fades them out between 12 and 24 Å, and each sum is of the faded ones, though the chief couplings are given whole.", "In the model this order is stable against every small turn, so no spiral, canting or other order lies lower.", "The magnons are from linear spin-wave theory without anisotropy, and the stiffness D of ħω = Dq² is 82 meV Å², the geometric mean of three principal values that run from 58 to 98. That is an exchange stiffness A of 1.5 pJ/m. But the long waves depend too much on distant couplings for that to be given as a value. The higher magnons would be broadened by the electrons' spin flips.", "The response is on a k-mesh of 486 points, with a smearing of 0.1 eV.", "A metal's distant couplings converge slowly. In our test on 142 metals of up to 16 atoms, by the force theorem, a k-mesh 1.5 times as fine, with the couplings faded out by 36 Å, changed the mean-field temperature by a median 1%. It changed those stiffnesses and magnon speeds that we would give as values by a median 3%, and one in ten by over 14%, and it reversed the order's stability against small turns in 9 of the metals.", "The remaining notes are on the crystal's structure and ground state.", "The crystal comes out as a metal with its U, which suits insulators: a U favours moments, and an order of charges or orbitals that would open a gap can be missed."]}, "run_times": {"this_property": ["r²SCAN single point (15 atoms, 100 k-points, spin-polarised, light settings): 20 s on 4 vCPUs (AMD EPYC).", "r²SCAN single point with exchange couplings (15 atoms, 486 k-points, spin-polarised): 9.2 min on 4 vCPUs (Intel Xeon).", "UppASD, classical Heisenberg Monte Carlo temperature scan with the model's ground state and spin waves (2 spins and 681 couplings per cell, supercells of some thousands of spins): 4.8 min on 2 vCPUs (AMD EPYC).", "Together these used 48 vCPU-minutes."]}}